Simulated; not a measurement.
{"formula": "Ba6Ga2I3Br", "space_group": "C2/m", "property": "band gap", "method": {"name": "HSE06, without phonons or spin–orbit coupling", "program": "dft", "known_error": "In our tests HSE06 left no gap in two magnets that are measured to have one of about 1 eV or more."}, "notes": ["The calculation keeps the crystal's symmetry, so it could miss a gap that needs orbitals or charges to order, or atoms to pair.", "The remaining notes are on the crystal's structure and ground state.", "Without a U, r²SCAN+rVV10 can turn an insulating oxide or halide with moments into a metal.", "r²SCAN+rVV10 can give a metal moments that are too large, or that the real one lacks, and can choose the wrong order."], "caution": "The crystal's structure or ground state is in some doubt; see the notes after the results.", "values": {"band_gap_eV": 0.0, "sizes_of_the_largest_moments_within_atomic_spheres_μB": {"Ga": 0.42}}, "structure": {"cell": {"a": 8.376, "b": 14.443, "c": 8.842, "beta": 108.26}, "sites": [["Ba", "4i", 0.2268, 0, 0.2164], ["Ba", "8j", 0.2458, 0.328, 0.2228], ["Ga", "4g", 0, 0.1689, 0], ["I", "2c", 0, 0, 0.5], ["I", "4h", 0, 0.3402, 0.5], ["Br", "2b", 0, 0.5, 0]], "relaxed_in": "r²SCAN+rVV10", "starting_structure": "a calculated one from the Alexandria database"}, "ground_state": {"method": "r²SCAN+rVV10", "program": "dft", "energy_above_hull_meV_per_atom": 38, "band_gap_eV": 0.0, "band_gap_with_spin_orbit_eV": 0.0, "magnetic_order": "ferrimagnetic", "kind_of_order_is_decided_in_this_method": false}, "notes_on_the_results": {"notes": ["Neither spin has a gap at the Fermi level in HSE06.", "The remaining notes are on the crystal's structure and ground state.", "In its magnetic order, a distortion strains the crystal by up to 0.2% and shifts atoms by up to 0.05 Å, which is averaged out in the structure that is given."]}, "run_times": {"this_property": ["HSE06 single point with band energies (24 atoms, 4 k-points, bands at 12 k-points, spin-polarised): 3.7 min on 32 vCPUs (Intel Xeon)."]}}